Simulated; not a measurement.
{"formula": "K2MnF5·H2O", "space_group": "P2_1/m", "property": "refractive index and optical absorption", "method": {"name": "r²SCAN+U by independent particles, moved to HSE06's gap, without excitons, local fields, phonons or spin–orbit coupling", "program": "dft", "known_error": "We have no test on magnets, and in our tests on 54 other crystals with direct gaps over 1.2 eV, it missed the refractive index measured below the gap by 3% on average."}, "notes": ["In a magnet one shift for all transitions is crude, and those within an ion's own shell, which colour many such crystals, are missing.", "The onsets share the error of HSE06's gap. In our tests on 44 magnetic insulators of 3d metals, HSE06 missed the measured gap, mostly an edge of absorption, by 0.7 eV on average, and was usually too wide.", "Coordinates of k are in the reciprocal axes of the conventional cell.", "The remaining notes are on the crystal's structure and ground state.", "In our tests on five chlorides and bromides, the gap in r²SCAN with a U was up to 1.5 eV too narrow. We have tested no fluoride, whose gap may be several eV too narrow.", "r²SCAN+U can choose the wrong magnetic order, or give one to a crystal that really has none."], "values": {"refractive_index_at_long_wavelengths": 1.45, "electronic_permittivity": 2.11, "refractive_index_at_589_nm": 1.46, "refractive_index_at_589_nm_by_polarisation": {"along b": 1.44, "at 25° from c": 1.47, "at 19° from a": 1.48}, "birefringence_at_long_wavelengths": 0.037, "birefringence_at_589_nm": 0.04, "abbe_number": 64, "onset_of_direct_absorption_at_1_per_μm_eV": 5.73, "onset_above_band_gap_eV": 1.72, "onset_of_direct_absorption_at_10_per_μm_eV": 6.93, "direct_absorption_at_589_nm_per_μm": 0, "efficiency_of_an_ideal_solar_cell_0.5_μm_thick_by_direct_absorption_percent": 0.0}, "measured": ["Measured: refractive index 1.412 (single crystal, at 486 nm, least principal value).", "Measured: refractive index 1.405 (single crystal, at 620 nm, least principal value).", "Measured: refractive index 1.423 (single crystal, at 656 nm, greatest principal value).", "Measured: refractive index 1.424 (single crystal, at 620 nm, greatest principal value).", "Measured: refractive index 1.431 (single crystal, at 486 nm, greatest principal value)."], "structure": {"cell": {"a": 5.87, "b": 8.254, "c": 6.102, "beta": 96.93}, "sites": [["K", "2e", 0.0853, 0.25, 0.5269], ["K", "2e", 0.4993, 0.25, 0.1023], ["Mn", "2a", 0, 0, 0], ["O", "2e", 0.5661, 0.25, 0.5533], ["H", "4f", 0.3663, 0.6551, 0.3691], ["F", "2e", 0.946, 0.25, 1.0171], ["F", "4f", 0.2016, 0.0112, 0.2639], ["F", "4f", 0.2436, 0.0329, 0.8394]], "relaxed_in": "r²SCAN+U (U = 1.7 eV on Mn)", "starting_structure": "a measured one from the Crystallography Open Database"}, "ground_state": {"method": "r²SCAN+U", "program": "dft", "energy_above_hull_meV_per_atom": 0, "magnetic_order": "antiferromagnetic"}, "notes_on_the_results": {"notes": ["Every transition is moved up by 1.82 eV, which makes the least direct gap 4.01 eV, as in HSE06. That is also its band gap, to within 0.02 eV.", "The transition across r²SCAN+U's least direct gap, at the zone-boundary point k = (0.5, 0.5, −0.5), is forbidden or nearly so: its Kane energy 2|p|²/m is under 0.01 eV. No transition at that point up to 3.0 eV higher has a mean Kane energy of 1 eV.", "Direct absorption that is under 1 per μm, but can still matter in a thick piece, begins at the least direct gap of 4.01 eV.", "The polarisations' onsets lie close together: their spread, from where one reaches 1 per μm to where all do, is 0.08 eV.", "Up to 11 eV, the mean ε₂, smoothed, has 6 peaks, of which the lowest in energy and the most prominent are 0.14 at 5.8 eV, 1.7 at 7.2 eV, 1.9 at 8.2 eV and 1.5 at 9.0 eV."]}, "run_times": {"this_property": ["HSE06 single point with band energies (22 atoms, 24 k-points, bands at 4 k-points, spin-polarised): 48 s on 16 vCPUs (AMD EPYC).", "r²SCAN+U single point with independent-particle optics, 2 runs (22 atoms, 126 k-points, spin-polarised): 49 s (1 k-point for the optics, 42 empty bands) and 17 min (74 empty bands) on 16 vCPUs (AMD EPYC).", "Together these used 4.9 vCPU-hours."]}}